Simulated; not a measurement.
{"material": "amorphous Ta₅₀Zr₃₀La₂₀ oxide", "nominal_atomic_percent": {"La": 6.35, "O": 68.25, "Ta": 15.87, "Zr": 9.52}, "how_its_cells_were_made": "The learned potential PET-MAD-S 1.6 cooled 6 melts of about 99 atoms (starting temperature 4000 to 4500 K) at 88 to 99 K/ps, with its pressure corrected to DFT's, to 45% of their starting temperature, and then to 300 K in a few ps. VASP, in r²SCAN+rVV10 without spin, then relaxed each glass's atoms and volume at 0 K. Springs kept the hot anions from pairing. So fast a quench leaves more disorder than a real glass has, and the composition may really crystallise or unmix.", "cell": "Number 4 of 6. One cell's values scatter about the glass's.", "atoms_in_the_cell": {"La": 6, "O": 69, "Ta": 16, "Zr": 10}, "structure": {"method": "A learned potential's quench, last relaxed in r²SCAN+rVV10 by our DFT code.", "cubic_cell_side_angstrom": 11.143, "positions_angstrom": {"La": [[0.23, 3.24, 8.19], [5.85, 1.0, 4.69], [4.23, 10.81, 0.77], [7.99, 6.44, 4.29], [7.66, 4.63, 10.31], [2.33, 6.27, 8.15]], "O": [[4.27, 1.73, 7.23], [6.24, 7.45, 6.04], [5.21, 8.32, 1.21], [9.0, 6.76, 9.63], [7.8, 2.09, 9.49], [0.61, 2.36, 10.29], [8.03, 1.29, 3.58], [8.36, 7.51, 2.18], [4.66, 1.1, 2.57], [2.73, 5.53, 4.14], [0.13, 5.23, 3.69], [4.05, 4.98, 6.7], [4.45, 7.48, 7.85], [3.28, 0.02, 5.15], [7.57, 10.14, 9.33], [9.5, 10.82, 10.48], [6.87, 4.91, 5.76], [5.94, 5.73, 0.54], [0.36, 7.3, 6.83], [1.37, 3.34, 2.72], [6.82, 4.09, 8.04], [2.0, 0.24, 8.7], [7.33, 8.22, 11.01], [2.03, 0.86, 2.83], [3.71, 8.31, 4.98], [0.64, 10.02, 5.79], [10.66, 0.71, 8.23], [5.79, 10.31, 6.17], [9.27, 4.67, 7.71], [9.87, 8.63, 8.25], [1.31, 1.46, 6.48], [6.24, 3.18, 3.41], [8.98, 7.09, 6.44], [0.25, 5.53, 8.8], [2.39, 3.93, 8.88], [6.2, 8.93, 3.41], [6.62, 3.19, 0.9], [0.11, 10.04, 2.8], [1.86, 10.36, 10.91], [10.17, 8.6, 0.14], [10.8, 1.14, 4.39], [7.85, 4.79, 2.37], [6.46, 6.42, 9.12], [5.68, 0.77, 9.96], [9.84, 2.42, 6.36], [3.15, 9.5, 2.62], [3.43, 9.82, 7.46], [9.93, 2.85, 2.54], [3.65, 6.02, 10.19], [3.07, 6.68, 1.97], [5.05, 3.49, 9.76], [7.03, 2.06, 6.55], [1.22, 4.01, 5.94], [6.62, 10.64, 0.88], [3.97, 4.1, 1.86], [9.8, 3.94, 0.13], [1.41, 4.59, 0.62], [4.25, 9.13, 10.1], [5.61, 6.15, 3.35], [10.04, 8.11, 4.3], [1.51, 8.21, 9.13], [9.3, 10.33, 6.15], [3.07, 2.09, 0.55], [8.73, 9.99, 2.25], [8.45, 1.38, 1.03], [9.01, 4.19, 4.82], [11.1, 1.11, 1.08], [0.49, 6.96, 1.91], [3.66, 2.78, 4.43]], "Ta": [[7.57, 0.5, 10.55], [10.59, 0.56, 6.32], [8.89, 8.81, 9.93], [3.2, 2.29, 2.43], [0.07, 3.1, 0.89], [1.59, 5.55, 2.37], [8.09, 3.63, 6.49], [7.87, 2.8, 2.33], [2.89, 0.54, 6.92], [2.63, 9.59, 9.3], [4.87, 8.74, 6.36], [9.99, 6.52, 8.05], [10.29, 8.61, 6.05], [2.98, 4.22, 5.36], [7.11, 8.95, 1.76], [5.79, 4.71, 2.15]], "Zr": [[1.86, 10.37, 3.84], [5.9, 2.2, 8.53], [10.25, 8.37, 2.13], [4.3, 7.83, 3.03], [3.33, 4.0, 10.57], [5.24, 7.28, 10.47], [9.84, 0.51, 2.61], [10.83, 3.44, 4.39], [0.26, 0.36, 10.25], [5.85, 5.88, 7.3]]}}, "density": {"method": "The volume that VASP's r²SCAN+rVV10 gave after the learned potential's quench.", "known_error": "It was 4% from the measured density (root mean square) in 45 oxide glasses and dense films.", "g_per_cm3": 6.89}, "thermal_conductivity": {"method": "Calculated by the harmonic theory of Allen and Feldman, in r²SCAN+rVV10 without spin, by our plane-wave PAW DFT code. That relaxed the cell's atoms again at its volume, to 0.003 eV/Å, and found its force constants by perturbation theory, at 500 eV and Γ. They were interpolated to 4×4×4 wavevectors, with the long-ranged forces of the Born charges. A mode's diffusivity sums its couplings to the others by the heat flux, and we gave that sum's delta function a Gaussian's standard deviation of 1.1 meV, which is four spacings of the lower half of the modes. The modes have Bose–Einstein statistics, and the structure is frozen at every temperature. Anharmonicity, the long free paths of sound waves, any electrons' heat and a film's interfaces are left out.", "known_error": "It usually reads low, and it failed its check on films. For about 55 bulk oxide glasses at room temperature, it gave a median 0.8 of the measured value, and 0.65 to 1.1 for eight in ten. About a quarter of those were measured as diffusivities, which we multiplied by our own heat capacities. For 19 oxide and nitride films the median was 0.8 too, but that range was 0.5 to 1.6, and it predicted the changes between one laboratory's films no better than assuming none. In–Zn and In–Ga–Zn oxides read 0.45 to 0.75, and no oxide of Hf or Zr could be checked. Other temperatures are nearly unchecked, and the cold values can be much lower still, as Si₃N₄'s was at 100 K.", "at_300_k_w_per_m_k": 0.702, "along_x_y_and_z_at_300_k_w_per_m_k": [0.695, 0.76, 0.651], "by_temperature_w_per_m_k": {"100 K": 0.363, "150 K": 0.49, "200 K": 0.584, "250 K": 0.653, "300 K": 0.702, "400 K": 0.765, "500 K": 0.8, "600 K": 0.822}}, "dielectric_response": {"method": "Perturbation theory in r²SCAN+rVV10 by our DFT code, on a shifted 2×2×2 mesh, with the ions' part from the harmonic modes at Γ. One soft mode can dominate that part in a cell.", "known_error": "These weren't themselves checked against measurements. In 356 oxide cells both constants were a median 2% above those of a method in VASP, whose static constant erred by about 25% against measured oxides. That one was 1.6 to 1.8 times too high for five of nine films with much La or Zr, and only 0.4 to 0.6 of the four highest measured constants, those of Nb₂O₅, SrTa₂O₆, LaLuO₃ and a bismuth borate.", "electronic_dielectric_constant": 4.32, "static_dielectric_constant": 19.9, "mean_born_charges_e": {"La": 4.44, "O": -2.44, "Ta": 5.53, "Zr": 5.35}}, "run_times": ["r²SCAN+rVV10 relaxation, perturbation theory with a field and Allen–Feldman sums in our DFT code (101 atoms): 578 s on 16 vCPUs (AMD EPYC)."]}